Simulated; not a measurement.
{"material": "amorphous Ge₂₄Ga₁₂Se₆₄", "family": "selector and phase-change alloys", "design": {"base": "Se", "second": "Ge", "second_percent": 24, "third": "Ga", "third_percent": 12, "fourth": null, "fourth_percent": 0}, "nominal_atomic_percent": {"Ga": 12.0, "Ge": 24.0, "Se": 64.0}, "method": "One cell of this glass, which learned potentials quenched from the melt and DFT then relaxed. One cell's values scatter about the glass's. The melts were cooled under a load, which was chosen to bring six trial glasses near their measured densities. So fast a quench leaves more disorder than a real glass has, and the composition may really crystallise or unmix. VASP then calculated the cells in r²SCAN+rVV10 at one k-point, without spin. A cell counts as relaxed if no force is over 0.15 eV/Å. A learned potential proposes how the ions follow a strain or a field, and directions in which it slides are pinned. That can leave one cell's modulus a fifth too high. The moduli are Voigt's averages, an upper bound. Neighbours are counted within 0.4 Å of the sum of their covalent radii but not across four-membered rings, and their means are over the atoms. The mean bond length averages each kind of bond's median. The formation energy is from the elements' crystals and molecules, whose runs had their own cutoff and k-meshes, with no correction. The electrons' responses are plain r²SCAN's. The spectrum is of independent electrons on a finer mesh, with the empty bands raised by HSE06's shift. Tauc's line is fitted where α is 100,000 to 400,000 per cm. The index is at 1550 nm, from that spectrum alone. The index leaves out the defects' absorption, below the Tauc gap or under 0.25 eV in r²SCAN. A nearly gapless cell's index can be a fifth from the others'.", "check_against_measurements": {"summary": "Against measurements on chalcogenide films and glasses, this method's mean error, and its root-mean-square error in a change, were: density 3% low and 4% (32 cases, and 1 with no value); Young's modulus 14% low and 20% (32 cases); index 7% high and 11% (18 cases); dielectric constant κ 4% high and 24% (8 cases, and 2 with no value); Tauc gap 22% low and 29% (27 cases). Over amorphous materials of all sorts, they were 1% high and 2% for 50 bond lengths, and 1% high and 13% for 53 coordination numbers. Between like materials the Tauc gap did no better than predicting no change. There were too few cases to judge dielectric constant κ. No formation energy or thermal conductivity was compared.", "properties": {"density": {"bar": "met", "least_change_taken_as_resolved": "10%"}, "Young's modulus": {"bar": "missed, with an error in a change of 20%, against a bar of 13% and 44% for predicting no change", "least_change_taken_as_resolved": "22%"}, "refractive index": {"bar": "missed, with an error in a change of 11%, against a bar of 3.5% and 22% for predicting no change", "least_change_taken_as_resolved": "13%"}, "mean bond length": {"bar": "missed, with an error in a change of 2.7% among films, against a bar of 2% and 22% for predicting no change", "least_change_taken_as_resolved": "4%"}, "mean coordination number": {"bar": "missed, with an error in a change of 13% (15% among films), against a bar of 10% and 69% for predicting no change", "least_change_taken_as_resolved": "17%"}}, "failed": {"Tauc gap, between like materials": "an error in a change of 29%, against a bar of 9% and 24% for predicting no change"}}, "atoms_in_the_cell": {"Ga": 12, "Ge": 24, "Se": 64}, "density_g_per_cm3": 4.27, "youngs_modulus_gpa": 19.84, "mean_coordination": 2.82, "mean_bond_length_angstrom": 2.395, "formation_energy_ev_per_atom": -0.313, "static_dielectric_constant": 8.966, "refractive_index": 2.466, "tauc_gap_ev": 1.601, "bulk_modulus_gpa": 13.967, "shear_modulus_gpa": 7.853, "electronic_dielectric_constant": 5.924, "hse06_gap_between_levels_at_gamma_ev": 1.736, "failures": [], "structure_from_the_learned_potential": {"cubic_cell_side_angstrom": 14.32, "positions_angstrom": {"Ga": [[13.223, 10.838, 14.249], [7.956, 13.649, 11.566], [10.746, 5.186, 5.756], [4.532, 13.074, 10.326], [13.808, 5.9, 6.448], [7.944, 6.829, 10.199], [1.007, 12.784, 2.564], [10.511, 8.271, 12.813], [0.775, 8.322, 8.45], [12.48, 10.807, 3.589], [7.061, 6.253, 4.958], [13.253, 2.909, 4.502]], "Ge": [[9.471, 10.361, 1.247], [3.359, 7.2, 1.927], [6.026, 5.776, 8.258], [8.884, 8.746, 4.51], [11.107, 14.043, 9.165], [4.216, 3.959, 0.764], [4.179, 0.647, 2.175], [7.666, 13.71, 1.388], [9.005, 12.269, 6.387], [0.849, 8.804, 2.343], [1.063, 2.837, 7.581], [2.635, 1.072, 9.502], [3.075, 6.99, 9.728], [14.056, 1.737, 1.967], [7.769, 6.322, 0.544], [9.825, 1.307, 13.158], [11.362, 2.897, 7.582], [4.76, 6.991, 12.961], [12.336, 3.143, 13.405], [7.023, 2.874, 2.628], [13.198, 10.402, 11.046], [13.411, 11.518, 8.03], [6.252, 12.993, 7.485], [10.082, 5.051, 11.954]], "Se": [[12.937, 8.747, 12.924], [9.169, 6.979, 6.152], [8.218, 4.829, 3.323], [6.915, 6.092, 12.386], [7.138, 13.275, 5.288], [12.951, 8.54, 3.031], [2.468, 0.962, 7.144], [1.619, 4.842, 6.546], [6.558, 3.528, 0.364], [1.296, 7.101, 0.772], [5.127, 8.194, 0.669], [3.09, 8.256, 7.767], [10.252, 7.34, 10.611], [9.704, 8.234, 2.341], [3.981, 5.112, 2.832], [0.786, 6.586, 10.118], [5.117, 1.203, 9.953], [3.837, 8.494, 11.475], [6.527, 8.042, 8.746], [13.325, 1.805, 6.7], [13.412, 13.695, 9.342], [0.341, 14.153, 0.738], [6.418, 1.034, 8.013], [12.506, 4.775, 11.751], [7.899, 11.453, 8.277], [14.121, 3.611, 0.486], [4.155, 12.234, 8.082], [7.989, 1.711, 11.74], [13.577, 8.217, 6.643], [10.284, 6.301, 14.187], [1.139, 2.571, 3.675], [3.329, 5.081, 13.208], [11.498, 11.709, 1.511], [2.744, 8.599, 3.753], [6.559, 8.615, 4.498], [2.933, 1.963, 0.613], [10.035, 12.74, 10.782], [1.113, 10.789, 1.012], [2.366, 13.724, 11.115], [11.996, 1.516, 3.071], [12.07, 0.955, 12.516], [5.574, 14.085, 0.445], [9.189, 13.398, 13.893], [8.628, 1.096, 2.733], [12.684, 5.272, 4.324], [10.428, 1.981, 9.497], [1.166, 2.863, 9.952], [4.304, 4.975, 9.686], [8.006, 4.727, 9.005], [5.148, 2.084, 3.847], [5.344, 5.161, 6.093], [10.342, 10.498, 5.311], [13.359, 12.308, 12.421], [9.801, 3.022, 5.833], [7.763, 11.518, 2.414], [6.221, 12.053, 11.601], [3.166, 13.325, 3.507], [0.865, 10.446, 9.713], [11.946, 5.191, 7.982], [14.001, 12.309, 4.504], [10.897, 13.597, 6.762], [8.927, 9.968, 13.326], [11.665, 10.196, 9.331], [10.195, 3.126, 0.255]]}}, "structure_relaxed_by_dft": {"cubic_cell_side_angstrom": 14.372, "positions_angstrom": {"Ga": [[13.244, 10.848, 14.3], [7.998, 13.688, 11.568], [10.818, 5.224, 5.774], [4.566, 13.125, 10.338], [13.881, 5.92, 6.438], [7.946, 6.867, 10.272], [0.994, 12.859, 2.559], [10.498, 8.26, 12.904], [0.768, 8.299, 8.491], [12.506, 10.86, 3.595], [7.123, 6.286, 4.999], [13.315, 2.917, 4.519]], "Ge": [[9.487, 10.381, 1.261], [3.357, 7.258, 1.94], [6.07, 5.788, 8.322], [8.959, 8.795, 4.522], [11.167, 14.098, 9.186], [4.238, 4.021, 0.771], [4.205, 0.696, 2.18], [7.729, 13.779, 1.391], [9.076, 12.309, 6.418], [0.825, 8.851, 2.384], [1.061, 2.85, 7.607], [2.642, 1.063, 9.522], [3.063, 6.967, 9.745], [14.113, 1.778, 1.954], [7.708, 6.308, 0.582], [9.839, 1.303, 13.185], [11.42, 2.925, 7.609], [4.749, 7.037, 13.008], [12.338, 3.166, 13.432], [7.059, 2.912, 2.634], [13.214, 10.388, 11.101], [13.482, 11.528, 8.092], [6.303, 13.049, 7.513], [10.097, 5.062, 11.976]], "Se": [[12.938, 8.744, 13.004], [9.243, 7.02, 6.164], [8.256, 4.86, 3.332], [6.882, 6.1, 12.439], [7.22, 13.336, 5.321], [12.986, 8.58, 3.078], [2.5, 1.006, 7.152], [1.629, 4.835, 6.544], [6.599, 3.604, 0.359], [1.272, 7.126, 0.824], [5.096, 8.277, 0.648], [3.086, 8.238, 7.787], [10.255, 7.392, 10.675], [9.716, 8.242, 2.336], [4.022, 5.181, 2.847], [0.776, 6.542, 10.149], [5.132, 1.205, 10.005], [3.786, 8.495, 11.495], [6.538, 8.07, 8.789], [13.377, 1.811, 6.728], [13.464, 13.729, 9.374], [0.34, 14.234, 0.723], [6.517, 1.018, 8.114], [12.528, 4.817, 11.791], [7.954, 11.489, 8.298], [14.121, 3.646, 0.462], [4.192, 12.298, 8.084], [7.991, 1.696, 11.773], [13.68, 8.245, 6.635], [10.233, 6.276, 14.253], [1.142, 2.641, 3.659], [3.282, 5.169, 13.312], [11.517, 11.74, 1.515], [2.754, 8.661, 3.767], [6.625, 8.658, 4.578], [2.949, 2.021, 0.631], [10.092, 12.795, 10.808], [1.08, 10.824, 1.025], [2.381, 13.75, 11.124], [12.065, 1.514, 3.081], [12.093, 0.973, 12.561], [5.647, 14.259, 0.456], [9.225, 13.448, 13.928], [8.673, 1.143, 2.713], [12.738, 5.292, 4.317], [10.476, 1.983, 9.507], [1.137, 2.83, 9.988], [4.312, 4.957, 9.695], [8.041, 4.744, 9.105], [5.181, 2.119, 3.859], [5.442, 5.137, 6.15], [10.441, 10.518, 5.362], [13.407, 12.299, 12.463], [9.856, 3.06, 5.857], [7.794, 11.571, 2.42], [6.291, 12.059, 11.532], [3.174, 13.409, 3.482], [0.849, 10.421, 9.789], [12.021, 5.22, 8.004], [14.097, 12.306, 4.517], [10.997, 13.598, 6.802], [8.918, 9.97, 13.398], [11.723, 10.177, 9.337], [10.201, 3.118, 0.245]]}}, "run_times": ["melt and quench on a learned NEP in LAMMPS, and an anneal on PET-MAD-S 1.6, 6 runs (100 atoms): 1,267 to 1,441 s each on 4 vCPUs (AMD EPYC).", "r²SCAN+rVV10 relaxation in VASP, 6 runs (100 atoms): 276 to 943 s each on 16 vCPUs (AMD EPYC, Intel Xeon).", "r²SCAN response to a field in VASP, 4 runs (100 atoms): 1,833 to 2,542 s each on 16 vCPUs (AMD EPYC, Intel Xeon).", "r²SCAN+rVV10 force constants in VASP, 4 runs (100 atoms): 445 to 657 s each on 16 vCPUs (AMD EPYC, Intel Xeon).", "r²SCAN+rVV10 elastic constants in VASP, 6 runs (100 atoms): 796 to 1,487 s each on 16 vCPUs (AMD EPYC).", "HSE06 levels in VASP, 4 runs (100 atoms): 163 to 478 s each on 16 vCPUs (AMD EPYC, Intel Xeon).", "r²SCAN optical spectrum in VASP, 4 runs (100 atoms): 472 to 898 s each on 16 vCPUs (AMD EPYC)."]}